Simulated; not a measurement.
{"formula": "Mg3BiSb", "space_group": "P-1", "property": "refractive index and optical absorption", "method": {"name": "r²SCAN with spin–orbit coupling, by independent particles, with the shift that would give HSE06's gap without the coupling, and without excitons, local fields or phonons", "program": "dft", "known_error": "In our tests it missed 15 measured gaps of compounds of Tl, Pb or Bi by 0.4 eV on average, mostly too low, and eight refractive indices were 4% too high."}, "notes": ["Each transition is smeared by 0.1 eV, which limits how well an onset is placed.", "The remaining notes are on the crystal's structure and ground state.", "The ground state's two gaps alone don't show whether spin–orbit coupling has inverted the bands.", "Without spin–orbit coupling, the gap in r²SCAN+rVV10 of a compound of Pb, Bi or Po can be far wider than the real one, as it is in PbTe and Bi₂Te₃.", "With spin–orbit coupling a gap in r²SCAN+rVV10 is usually too narrow, unless the bands are inverted, so it needn't be nearer the real one than the gap without."], "caution": "Some of these results are doubtful; see the notes after them.", "structure": {"cell": {"a": 4.665, "b": 8.217, "c": 8.301, "alpha": 98.52, "beta": 90, "gamma": 106.22}, "sites": [["Mg", "2i", 0.0633, 0.1175, 0.2058], ["Mg", "2i", 0.1855, 0.3672, 0.5774], ["Mg", "2i", 0.3106, 0.6279, 0.9344], ["Bi", "2i", 0.1276, 0.2456, 0.8872], ["Sb", "2i", 0.3662, 0.7381, 0.6186]], "relaxed_in": "r²SCAN+rVV10", "starting_structure": "a calculated one from the Alexandria database"}, "values": {"refractive_index_at_long_wavelengths": 3.12, "electronic_permittivity": 9.73, "refractive_index_at_589_nm": 3.86, "refractive_index_at_589_nm_by_polarisation": {"along a": 3.71, "at 39° from c": 3.78, "at 33° from b": 4.08}, "birefringence_at_long_wavelengths": 0.081, "birefringence_at_589_nm": 0.368, "abbe_number": null, "onset_of_direct_absorption_at_1_per_μm_eV": 1.31, "onset_above_band_gap_eV": 0.36, "onset_of_direct_absorption_at_10_per_μm_eV": 2.19, "direct_absorption_at_589_nm_per_μm": 7.2, "efficiency_of_an_ideal_solar_cell_0.5_μm_thick_by_direct_absorption_percent": 22.3}, "ground_state": {"method": "r²SCAN+rVV10", "program": "dft", "energy_above_hull_meV_per_atom": 20, "magnetic_order": "none"}, "notes_on_the_results": {"notes": ["Every transition is moved up by 0.15 eV, which without the coupling would make the least direct gap 1.31 eV, as in HSE06. The coupling narrows r²SCAN's least direct gap by 0.26 eV, to 0.90 eV, which the shift makes 1.05 eV. It narrows r²SCAN's band gap by 0.29 eV, and the same change turns the 1.24 eV in HSE06 into 0.95 eV.", "The absorption at 589 nm is rough: near that height above the edge, a sum on this k-mesh without the coupling is up to 30% off the converged absorption. The absorption that is given below without the coupling is the converged one.", "Some polarisation reaches 1 per μm at 1.05 eV, and each has done so by 1.27 eV. But they don't all reach it at once until 1.49 eV.", "Up to 8 eV, the mean ε₂, smoothed by 0.1 eV, has a peak of 21 at 3.7 eV.", "Light of 589 nm lies above the direct gap, so the index there is the real part of a complex one, which we haven't tested and which can change fast with the wavelength. The mean index rises by 0.3935 from 656 to 486 nm, for an Abbe number of 7.3, which doesn't count, since the crystal absorbs at or near those wavelengths.", "Sunlight (AM1.5G) offers 50.9 mA/cm² above the band gap of 0.95 eV, of which a film 500 nm thick on a mirror, with no reflection at its front, absorbs 37.0 by direct transitions. With only the radiative loss of a perfect absorber with that gap, a film's efficiency would be 22.3%.", "Without the coupling, by the same functional and shift, absorption would reach 1 per μm at 1.66 eV, which is 0.42 eV above its band gap of 1.24 eV; the spread between polarisations would be 0.36 eV; at 589 nm the absorption would be 3.7 per μm and the index 3.79; a film's efficiency would be 22.2%.", "The remaining notes are on the crystal's structure and ground state.", "Another structure of this formula, one from the Materials Project in space group P3m1, lies 14 meV per atom below the crystal."]}, "run_times": {"this_property": ["r²SCAN single point (10 atoms, 36 k-points): 10 s on 4 vCPUs (AMD EPYC).", "r²SCAN single point (10 atoms, 128 k-points): 8 s on 16 vCPUs (AMD EPYC).", "r²SCAN single point with band energies (10 atoms, 36 k-points, bands at 100 k-points): 10 s on 16 vCPUs (AMD EPYC).", "r²SCAN single point with band energies (10 atoms, 36 k-points, bands at 28 k-points): 15 s on 4 vCPUs (AMD EPYC).", "HSE06 single point with band energies (10 atoms, 72 k-points, bands at 2 k-points): 20 s on 32 vCPUs (AMD EPYC).", "r²SCAN+SOC single point with band energies (10 atoms, 36 k-points, with a search for the band edges over many further k-points): 12 s on 16 vCPUs (AMD EPYC).", "r²SCAN+SOC single point with independent-particle optics (10 atoms, 72 k-points, 576-point k-mesh for the optics, 228 bands): 4.3 min on 16 vCPUs (AMD EPYC).", "r²SCAN single point with independent-particle optics (10 atoms, 72 k-points, 576-point k-mesh for the optics, 114 bands): 36 s on 16 vCPUs (AMD EPYC).", "r²SCAN single point with independent-particle optics (10 atoms, 60 k-points, 30-point k-mesh for the optics, 114 bands, k·p interpolation between the k-points): 1.8 min on 4 vCPUs (AMD EPYC).", "Together these used 1.8 vCPU-hours."]}}